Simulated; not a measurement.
{"formula": "V4CoIr4", "space_group": "I4/mmm", "property": "orbital make-up of the electronic states", "method": {"name": "r²SCAN, with Löwdin's projections of the states", "program": "our DFT code", "known_error": "In our tests on 61 crystals, our DFT code and VASP agreed within 0.05 eV on a centre and 1 point on a share nine times in ten, but another choice of orbitals often changes a share by 10 to 60% of itself, and typically moves a centre by 0.1 eV, or by 0.3 for an early metal's d and 0.7 for a metal's p."}, "notes": ["Our DFT code projects the states on free atoms' orbitals, made orthogonal by Löwdin's method, and our own script averages over energy, so counts and shares are approximate.", "A shell's centre is the mean energy of the middle 80% of its filled states, over all its element's atoms, and its marks are the means around their 10% and 90% points. Its count includes its share of the bonds, so a formally empty shell has one too.", "Energies are from the Fermi level, and states are counted down to −12 eV, or −17 for V 3d. A shell may have gaps between its marks, so its centre is a mean and needn't be a level. Weight in a distant band can pull a mark far out, and the centre too.", "Densities of states are of both spins, and are converged to about 5%, except beside narrow peaks and in dips. Those at the Fermi level are averaged over about 0.1 eV, so beside a steep edge they take in its tail.", "The rest of the states lies in shells that aren't named, such as most elements' outer s, or in no orbital, as between the atoms. Most metals' empty p shells aren't projected on, so their neighbours' counts and shares take in part of that weight.", "These states are calculated without spin–orbit coupling, which would split Ir 5d.", "The remaining notes are on the crystal's structure and ground state.", "r²SCAN puts the magnetic metals Cr, Fe and Co too low in energy beside many of their compounds, so one that has been made can seem unstable, most of all where that element is among its competing phases."], "values": {"filled_shells": {"V 3d": {"electrons_per_atom": 3.9, "centre_eV": -2.27, "lower_mark_eV": -5.4, "upper_mark_eV": -0.5}, "Co 3d": {"electrons_per_atom": 7.9, "centre_eV": -1.88, "lower_mark_eV": -4.5, "upper_mark_eV": -0.7}, "Ir 5d": {"electrons_per_atom": 7.9, "centre_eV": -4.02, "lower_mark_eV": -6.1, "upper_mark_eV": -1.4}}, "states_at_the_fermi_level_per_eV_per_atom": 0.72, "mean_states_per_eV_per_atom_in_ranges_from_the_fermi_level": {"−1.5 to 0 eV": 0.98, "−0.3 to 0 eV": 0.68, "0 to 0.3 eV": 0.85, "0 to 1.5 eV": 1.25}, "shares_at_the_fermi_level_percent": {"V 3d": 67, "Ir 5d": 20, "Co 3d": 7, "the rest": 6}, "states_at_the_fermi_level_per_eV_per_atom_of_its_element": {"V 3d": 1.09, "Co 3d": 0.47, "Ir 5d": 0.32}}, "structure": {"cell": {"a": 8.1, "c": 3.663}, "sites": [["V", "8i", 0.3196, 0, 0], ["Co", "2a", 0, 0, 0], ["Ir", "8h", 0.3363, 0.3363, 0]], "relaxed_in": "r²SCAN", "starting_structure": "a calculated one from the Alexandria database"}, "ground_state": {"method": "r²SCAN", "program": "our DFT code", "energy_above_hull_meV_per_atom": 122, "magnetic_order": "none"}, "notes_on_the_results": {"notes": ["Within 1.5 eV of the Fermi level the density of states, per eV and atom and averaged over about 0.1 eV, is highest (2.03) at the lower end of that range. Within 1.5 eV of the Fermi level it is lowest (0.55) at −0.45 eV."]}, "run_times": {"this_property": ["Our DFT code, r²SCAN single point with density of states (9 atoms, 11×11×11 k-mesh, 20×20×20 k-mesh for the density of states): 70 s on 16 vCPUs (Intel Xeon)."]}}